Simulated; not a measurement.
{"formula": "Ca2Ag3TaO6", "space_group": "C2/m", "property": "relaxed structure and formation energy", "method": {"name": "r²SCAN", "program": "dft", "known_error": "On oxides and halides in our tests, it missed measured formation enthalpies by 0.07 eV per atom and volumes by 1% on average. Its competing phases and elements may have used one too. Put on one zero, their energies agreed within 0.13 meV per atom in nine of ten, but about one magnetic run in fifty ended in another state."}, "notes": ["A learned potential took the relaxation's first steps, and DFT finished it. No distortion of lower symmetry was looked for, except any that an order of spins or orbitals brings, so the crystal may be unstable against one.", "The values with spin–orbit coupling rest on a further run, with no atom moved. All the others leave it out.", "The hull is built from a list of measured and predicted phases of these elements, in the same method. Most of those were relaxed by a learned potential and then loosely by DFT, which in a few left the potential's cell as it was.", "In our tests the cohesive energies of 22 transition metals missed by 0.4 eV per atom on average, and a compound carries its elements' errors in proportion.", "A label such as Ag1 counts that element's sites, in the structure's order.", "The formation energy is relative to fcc Ag, fcc Ca, bcc Ta and O₂ molecules.", "Our list of phases has no other structure of this formula, so none was compared.", "r²SCAN puts Cu's and Ag's filled d levels too high, so such a compound's gap is typically 0.8 to 1.5 eV too narrow, and can close."], "structure": {"cell": {"a": 5.827, "b": 10.102, "c": 6.546, "beta": 107.6}, "sites": [["Ag", "2a", 0, 0, 0], ["Ag", "4g", 0, 0.3477, 0], ["Ca", "4h", 0, 0.1667, 0.5], ["Ta", "2d", 0, 0.5, 0.5], ["O", "4i", 0.1522, 0, 0.3289], ["O", "8j", 0.0871, 0.3547, 0.3299]], "relaxed_in": "r²SCAN", "before_relaxation": {"source": "a guess, made by putting other elements into another crystal's structure, and relaxing or resizing it with learned potentials", "space_group": "C2/m", "cell": {"a": 5.828, "b": 10.107, "c": 6.542, "beta": 107.67}, "sites": [["Ag", "2a", 0, 0, 0], ["Ag", "4g", 0, 0.3479, 0], ["Ca", "4h", 0, 0.1669, 0.5], ["Ta", "2d", 0, 0.5, 0.5], ["O", "4i", 0.1523, 0, 0.3286], ["O", "8j", 0.0864, 0.3549, 0.3292]]}}, "values": {"formation_energy_eV_per_atom": -2.148, "energy_above_hull_meV_per_atom": 0, "cohesive_energy_eV_per_atom": 5.3, "band_gap_eV": 2.25, "gap_is_direct": false, "least_direct_gap_eV": 2.29, "density_g_per_cm3": 6.16, "volume_Å3_per_atom": 15.3, "magnetic_order": "none", "formation_energy_with_spin_orbit_eV_per_atom": -2.147, "band_gap_with_spin_orbit_eV": 2.23, "least_direct_gap_with_spin_orbit_eV": 2.26, "dimensions_of_bonding": 3, "is_polar": false, "nearest_neighbours_Å": {"Ta–O": 2.0, "Ag–O": 2.06, "Ca–O": 2.33}, "neighbours": {"Ag1": "2 O at 2.07 Å (180° apart)", "Ag2": "2 O at 2.06 Å (176° apart) and 1 Ag at 3.08 Å", "Ca": "6 O (2 at 2.33 and 4 at 2.34 Å) [CaO₆ octahedron, angles 71 to 101°]", "Ta": "6 O at 2.00 Å [TaO₆ octahedron, angles 85 to 95°]", "O1": "1 Ta at 2.00 Å, 1 Ag at 2.07 Å (Ta–O–Ag 129°) and 2 Ca at 2.34 Å", "O2": "1 Ta at 2.00 Å, 1 Ag at 2.06 Å (Ta–O–Ag 126°) and 2 Ca at 2.33 and 2.34 Å"}, "shortest_distances_of_other_pairs_Å": {"Ca–Ca": 3.36, "Ca–Ta": 3.37, "Ag–Ta": 3.62, "Ag–Ca": 3.67}, "lowest_mixture_of_other_formulas": [{"formula": "Ca4Ta2O9", "space_group": "P2_1/c", "share_of_atoms": 0.625, "formation_energy_eV_per_atom": -3.342, "structure_is_from": "the Materials Project"}, {"formula": "Ag2O", "space_group": "Pn-3m", "share_of_atoms": 0.375, "formation_energy_eV_per_atom": -0.148, "structure_is_from": "the Materials Project"}], "energy_above_that_mixture_meV_per_atom": -4}, "notes_on_the_results": {"notes": ["Through its 6 O, Ca shares edges with 3 Ca and 3 Ta. Through its 6 O, Ta shares edges with 6 Ca. That count leaves out Ag.", "The relaxed crystal is itself among the listed phases, one built by analogy with a form of Ca₂Ag₃RuO₆.", "No moments survive from a start with parallel spins.", "The band gap is indirect, from the zone-boundary point k = (0, 0, 0.5) to Γ. The least direct gap lies at Γ. Here k is in the reciprocal axes of the conventional cell."]}, "run_times": {"relaxation_and_ground_state": ["The learned potential PET-MAD, first guess at the structure, which DFT may not use (12 atoms): 19 s on 4 vCPUs (AMD EPYC).", "r²SCAN single point, 3 runs (12 atoms): from 10 s (40 k-points) to 14 s (245 k-points) on 4 vCPUs (AMD EPYC), summing to 35 s.", "r²SCAN relaxation (12 atoms, 48 k-points, 4 steps): 13 s on 4 vCPUs (AMD EPYC).", "r²SCAN single point with band energies (12 atoms, 60 k-points, bands at 119 k-points): 12 s on 16 vCPUs (AMD EPYC).", "r²SCAN single point with band energies, 2 runs (12 atoms, 60 k-points): 10 s (bands at 17 k-points) and 14 s (bands at 28 k-points) on 4 vCPUs (AMD EPYC).", "r²SCAN+SOC single point with band energies (12 atoms, 40 k-points, bands at 11 k-points): 14 s on 16 vCPUs (AMD EPYC).", "Together these used 13 vCPU-minutes."]}}